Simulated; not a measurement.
{"formula": "PuZn2P2", "space_group": "P-3m1", "property": "electric field gradients and quadrupole couplings", "method": {"name": "r²SCAN", "program": "dft", "known_error": "In our tests on 74 crystals, none a known magnet or with a U, 83 quadrupole couplings lay typically 10% from the measured ones, but small ones can be far off, and in four salts with nearly degenerate d orbitals Fe's Mössbauer splittings were mostly 1.6 to 3 times too large."}, "notes": ["The gradients are for atoms at rest. Vzz is the tensor's principal value of largest size. A coupling is the size of eQVzz/h, for the isotope's tabulated quadrupole moment Q (Stone, IAEA, INDC(NDS)-0833, 2021).", "Spin–orbit coupling is left out, which can move the gradients at and beside Pu. In our tests it moved some heavy elements' by next to nothing, and Bi's in Bi₂Se₃ by over half.", "The gradients are those of the magnetic state, whose order, uneven filling of the orbitals or slight distortion can give a site a gradient or an asymmetry that the structure's symmetry forbids. Where it makes a site's atoms differ, the largest is given. An NQR line leaves out the hyperfine field of that order, which would split it.", "The remaining notes are on the crystal's structure and ground state.", "A partly filled 5f shell has several states in r²SCAN, and a calculation can end in one that is up to 0.1 eV per atom above the lowest, with another gap and another ranking of the magnetic orders. In our tests, r²SCAN's volumes for metals with moments on plutonium ran from 6% too small to 10% too large.", "The ground state's moments on plutonium are the spins alone, without the orbital moments that spin–orbit coupling brings. The real moments on plutonium, and their order, may be quite different, and in many such metals they vanish.", "DFT can miss strong correlation in the 5f bands of plutonium, so the real states at the Fermi level may be quite different.", "r²SCAN can give a metal moments that are too large, or that the real one lacks, and can choose the wrong order."], "caution": "Some of these results are doubtful; see the notes after them.", "values": {"sites": {"Pu": {"Vzz_1e21_V_per_m2": null}, "Zn": {"Vzz_1e21_V_per_m2": 0.09, "asymmetry": 0.0, "Vzz_axis": "along c (towards a neighbouring P)", "isotope": "67Zn", "quadrupole_coupling_size_MHz": 0.267, "highest_NQR_line_MHz": 0.08}, "P": {"Vzz_1e21_V_per_m2": -0.9, "asymmetry": 0.0}}}, "structure": {"cell": {"a": 4.026, "c": 6.698}, "sites": [["Pu", "1a", 0, 0, 0], ["Zn", "2d", "1/3", "2/3", 0.3632], ["P", "2d", "1/3", "2/3", 0.7361]], "relaxed_in": "r²SCAN", "starting_structure": "a calculated one, made by putting other elements into a structure from the Materials Project or the Crystallography Open Database and relaxing it with the learned potential PET-OMat"}, "ground_state": {"method": "r²SCAN", "program": "dft", "energy_above_hull_meV_per_atom": 0, "magnetic_order": "ferromagnetic"}, "notes_on_the_results": {"notes": ["In 10²¹ V/m², Vzz comes out as −13.4 (asymmetry 0.00) at Pu. That isn't given as a value, since the f shell may be partly filled, and this calculation can't be relied on for which of its orbitals are filled.", "At P, a coarser mesh of k-points may change the gradient by up to a quarter, or by 0.04 × 10²¹ V/m² where it is small.", "The remaining notes are on the crystal's structure and ground state.", "Spin–orbit coupling takes the ground state's density of states at the Fermi level from 0.19 to 0.15 per eV per atom."]}, "run_times": {"this_property": ["r²SCAN single point with electric field gradients, 2 runs (5 atoms, spin-polarised): 37 s (2,430 k-points) and 39 s (4,356 k-points) on 16 vCPUs."]}}